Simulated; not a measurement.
{"subject": "A step of wet etching: the Si–O bond of Si(OH)₃–OCH₃, attacked in water by H₃O⁺ (hydrolysis), with 3 further water molecules", "context": "The cluster is a free molecule that stands for one site of deposited SiO₂, with no lattice to hold it. The etchant is met in acid baths. Clusters and etchants are crossed systematically, so this needn't be a workable etch, and one step's rate isn't a film's etch rate.", "cluster_smiles": "C[O:2][Si:1](O)(O)O", "etchant_smiles": "[OH3+:3]", "numbered_atoms": "1 is the centre, 2 leaves it, and 3 or an atom like it attacks. Protons on N, O, S and halogens are free to move, so the names are of the starting forms.", "total_charge": 1, "method": {"search": "A learned potential (OrbMol-v2), with a correction for the solvent that we fitted to DFT, searched at random for the complexes, intermediates and saddles, with protons passing directly or by way of the other molecules. It kept only paths on which the named etchant breaks the named bond, though a water may bind the centre too, and which leave the cluster's other bonds whole. So an attack by another of the molecules, on another bond or on a capping group may be faster. Most of that search ran on a quicker network that we taught to copy the potential, which then refined the lowest. All structures are closed shells, so no path by way of radicals, or of the solid's own electrons and holes, was searched.", "structures_and_vibrations": "B3LYP-D4 in PySCF, in a C-PCM continuum of water with SMD's radii (but at least 2 Å for metals), then converged the lowest candidates, followed each saddle downhill to both its ends by relaxations in short steps, and gave the vibrations, by differences of its forces. Its basis is def2-SVP on H to F, and def2-TZVP on heavier atoms without the main groups' f functions, with diffuse functions on N, chalcogens and halogens. Every structure, vibration and energy here is from DFT or beyond. ", "energies": "Final energies are single points by PySCF, in the def2-TZVPD basis with density fitting, in SMD's continuum of water at 25 °C, with SMD18's radii for Br and I and at least 2 Å for each metal. Elements past Kr have def2's scalar-relativistic core potentials, and there is no other relativity, no spin–orbit coupling and no counterpoise correction. The second continuum is C-PCM, with 1.2 times the van der Waals radii (1.32 Å for H, and at least 2.4 Å for metals) and no surface tensions. The values in a vacuum are on the same structures. There most ions with two or more negative charges don't bind their last electrons, which only the basis holds in. CCSD(T) is a composite estimate of its basis limit in a vacuum, with ωB97M-V's solvation energy added: Hartree–Fock in quadruple zeta, MP2's correlation extrapolated from triple and quadruple zeta (both by PySCF), and Psi4's DLPNO-CCSD(T) less its local MP2 in triple zeta, with its normal cut-offs, but for a tight one on pairs and looser ones on triples. The bases are jun-cc-pV(n+d)Z for H, B to F and Al to Cl, cc-pwCVnZ for the d block, and aug-cc-pwCVnZ less its highest diffuse shell for the heavier p block, with core potentials from Cu on. The d block's outer cores and the heavier p block's d shells are correlated, and other cores are frozen. On 14 small reactions of ours, the local approximation was 0.014 eV (0.6% of their mean size) from canonical CCSD(T) on average, and at most 0.04 eV (3%), and bound every complex a little too weakly.", "charges_and_bond_orders": "Charges, Wiberg's bond orders (both in intrinsic atomic orbitals) and frontier levels are ωB97M-V's in SMD. Atoms are numbered by their lines in that point's own structure, and angles are in degrees.", "free_energies": "A free energy adds to each method's energy the zero-point and thermal terms of a rigid rotor and harmonic oscillator, with Grimme's free-rotor entropy for soft modes, at 1 mol/L. Each state is the lowest arrangement that was found for it, with no symmetry number or entropy of conformers, so values are for one bond. Changes of conformer and of hydrogen bonds, the moves of protons away from an intermediate's centre or within the reactants' and products' complexes, and a metal's uptake of water are all taken to be fast.", "barriers_and_rates": "The barrier is the largest rise in free energy along the path, from the separate reactants, their complex, or any intermediate that is reached before that rise's top. B3LYP-D4, with estimated thermal terms, judges which minima off the path are so reached. But where such a minimum seemed deep enough to raise the barrier, and its way in lay within about 30 kJ/mol of that top, ωB97M-V at 25 °C settles it for all methods. Every method's barrier is along the path that is lowest by ωB97M-V, which needn't be its own lowest. Rates are Eyring's, with no tunnelling or recrossing. The continuum is that of pure water at 25 °C at every temperature, which is a rough stand-in for a hot or concentrated bath, and its own entropy is counted in the energy. Bringing molecules together costs a gas's entropy here, so a barrier from the separate reactants probably grows too fast with temperature, by roughly 15 kJ/mol in 100 K, and these rates give no reliable activation energy."}, "known_errors": "These calculations missed their check against measurements, in every method. On 31 measured rates of molecules in water, ωB97M-V's barriers are 13 kJ/mol (17%) off on average, which is over a hundredfold in rate. It orders 49 of 53 clearly different pairs of molecules' rates rightly, but its differences are about as far off as the measured ones are large. Against 19 etch rates of Si, Ge and their compounds, each taken as one site's barrier, it's 27 kJ/mol (30%) off, and orders only 16 of 21 clear pairs rightly, so it doesn't predict selectivities. Its 22 activation energies are 30 kJ/mol (51%) too low on average. No molecule tested an oxidation, fluoride's attack on Si, or any bond of Si or Ge but Si–O, and nothing tested HfO₂, ZrO₂, a low-k film or any III–V compound but AlN. For Si–O bonds, ωB97M-V's barriers are 13 kJ/mol (19%) too high on average for four methylsiloxanes with H₃O⁺ and OH⁻, but 30 (30%) too low against six etch rates of silica. H₃O⁺ has to stay beside the bond, and one of its own few waters attacks, so its barrier is probably higher than in a bath. Water's own path also runs in such a bath, so a barrier above water's doesn't mean that this etchant slows the step. In our own tests, three new searches in place of the one, with an earlier and less thorough way of following them up, moved 102 barriers by 4 kJ/mol (6%) on average, 13 of them by over 10, and by at most 26. Converging and vibrating the structures again in a triple-zeta basis on every atom moved 21 smaller cases' barriers by 1.2 kJ/mol (1.4%) on average, and by at most 4. The forces leave out the grid's response. Adding it, on a finer grid, moved 34 structures' free energies by 0.3 kJ/mol on average (0.4% of a typical barrier), and by at most 3.", "separate_reactants": {"about": "The zero of every level is the cluster alone at 1 mol/L, and the etchant together with its waters at 1 mol/L, each in the continuum.", "cluster": {"centre": "Si3", "centre's_charge": 1.97, "centre's_neighbours": [{"atoms": "Si3–O2", "group": "O(C), which leaves", "length_ang": 1.628, "bond_order": 0.73, "charge": -0.78, "hydrogen_bonds_accepted": 0}, {"atoms": "Si3–O4", "group": "OH", "length_ang": 1.635, "bond_order": 0.75, "charge": -0.92, "hydrogen_bonds_accepted": 0, "angle_from_the_leaving_atom": 114}, {"atoms": "Si3–O5", "group": "OH", "length_ang": 1.634, "bond_order": 0.75, "charge": -0.92, "hydrogen_bonds_accepted": 0, "angle_from_the_leaving_atom": 108}, {"atoms": "Si3–O6", "group": "OH", "length_ang": 1.634, "bond_order": 0.75, "charge": -0.92, "hydrogen_bonds_accepted": 0, "angle_from_the_leaving_atom": 107}], "highest_filled_eV": -10.908, "lowest_empty_eV": 0.678}, "etchant_with_its_waters": {"molecules": "H₃O⁺ + 3 H₂O", "highest_filled_eV": -12.24, "imaginary_modes_counted_as_real_per_cm": ["30i"]}}, "mechanism": "associative: the centre takes a new group, and the bond breaks afterwards", "lowest_path_found": [{"point": "the reactants' complex", "molecules": "SiCH₆O₄ + H₃O⁺ + 3 H₂O", "energy_without_thermal_terms_by_ωB97M-V_kJ_per_mol": -43.5, "centre": "Si3", "centre's_charge": 1.96, "centre's_neighbours": [{"atoms": "Si3–O2", "group": "O(C), which leaves", "length_ang": 1.641, "bond_order": 0.69, "charge": -0.74, "hydrogen_bonds_accepted": 1}, {"atoms": "Si3–O4", "group": "OH", "length_ang": 1.631, "bond_order": 0.76, "charge": -0.91, "hydrogen_bonds_accepted": 0, "angle_from_the_leaving_atom": 112}, {"atoms": "Si3–O5", "group": "OH", "length_ang": 1.643, "bond_order": 0.72, "charge": -0.88, "hydrogen_bonds_accepted": 1, "angle_from_the_leaving_atom": 105}, {"atoms": "Si3–O6", "group": "OH", "length_ang": 1.617, "bond_order": 0.8, "charge": -0.93, "hydrogen_bonds_accepted": 0, "angle_from_the_leaving_atom": 108}]}, {"point": "saddle 1", "what": "Between the two ends of its descents, Si3–O7 forms and H17 moves from O8 to O2.", "unstable_mode_per_cm": "435i", "that_mode_mostly_changes": ["O2–H17", "O8–H17"], "free_energy_at_25_C_kJ_per_mol": {"ωB97M-V": 67.1, "PBE0-D3(BJ)": 67.5, "r²SCAN-D4": 60.6, "LC-ωPBE-D3(BJ)": 69.9, "CCSD(T)": 71.4, "ωB97M-V in C-PCM": 66.4}, "energy_without_thermal_terms_by_ωB97M-V_kJ_per_mol": -3.0, "centre": "Si3", "centre's_charge": 1.89, "centre's_neighbours": [{"atoms": "Si3–O2", "group": "O(C), which leaves", "length_ang": 1.755, "bond_order": 0.53, "charge": -0.65, "hydrogen_bonds_accepted": 1}, {"atoms": "Si3–O4", "group": "OH", "length_ang": 1.653, "bond_order": 0.72, "charge": -0.89, "hydrogen_bonds_accepted": 1, "angle_from_the_leaving_atom": 95}, {"atoms": "Si3–O5", "group": "OH", "length_ang": 1.644, "bond_order": 0.75, "charge": -0.91, "hydrogen_bonds_accepted": 0, "angle_from_the_leaving_atom": 94}, {"atoms": "Si3–O6", "group": "OH", "length_ang": 1.65, "bond_order": 0.73, "charge": -0.91, "hydrogen_bonds_accepted": 0, "angle_from_the_leaving_atom": 95}, {"atoms": "Si3–O7", "group": "OH₂", "length_ang": 2.083, "bond_order": 0.3, "charge": -0.7, "hydrogen_bonds_accepted": 0, "angle_from_the_leaving_atom": 177}], "other_changing_bonds": [{"atoms": "O2–H17", "length_ang": 1.246, "bond_order": 0.37}, {"atoms": "O8–H17", "length_ang": 1.172, "bond_order": 0.46}]}, {"point": "intermediate 1", "what": "an adduct", "molecules": "SiCH₉O₅⁺ + 3 H₂O", "free_energy_at_25_C_kJ_per_mol": {"ωB97M-V": 55.6, "PBE0-D3(BJ)": 60.8, "r²SCAN-D4": 56.7, "LC-ωPBE-D3(BJ)": 58.3, "CCSD(T)": 55.6, "ωB97M-V in C-PCM": 53.6}, "energy_without_thermal_terms_by_ωB97M-V_kJ_per_mol": -12.0, "centre": "Si3", "centre's_charge": 1.89, "centre's_neighbours": [{"atoms": "Si3–O2", "group": "OH(C), which leaves", "length_ang": 1.933, "bond_order": 0.38, "charge": -0.56, "hydrogen_bonds_accepted": 0}, {"atoms": "Si3–O4", "group": "OH", "length_ang": 1.643, "bond_order": 0.75, "charge": -0.92, "hydrogen_bonds_accepted": 0, "angle_from_the_leaving_atom": 90}, {"atoms": "Si3–O5", "group": "OH", "length_ang": 1.651, "bond_order": 0.73, "charge": -0.91, "hydrogen_bonds_accepted": 0, "angle_from_the_leaving_atom": 90}, {"atoms": "Si3–O6", "group": "OH", "length_ang": 1.655, "bond_order": 0.73, "charge": -0.91, "hydrogen_bonds_accepted": 0, "angle_from_the_leaving_atom": 87}, {"atoms": "Si3–O7", "group": "OH₂", "length_ang": 1.817, "bond_order": 0.46, "charge": -0.72, "hydrogen_bonds_accepted": 0, "angle_from_the_leaving_atom": 177}]}, {"point": "saddle 2", "what": "Between the two ends of its descents, Si3–O2 breaks and H17 moves from O7 to O10.", "unstable_mode_per_cm": "505i", "that_mode_mostly_changes": ["O7–H17", "O10–H17"], "free_energy_at_25_C_kJ_per_mol": {"ωB97M-V": 64.6, "PBE0-D3(BJ)": 64.1, "r²SCAN-D4": 57.9, "LC-ωPBE-D3(BJ)": 66.5, "CCSD(T)": 68.9, "ωB97M-V in C-PCM": 64.8}, "energy_without_thermal_terms_by_ωB97M-V_kJ_per_mol": -3.3, "centre": "Si3", "centre's_charge": 1.9, "centre's_neighbours": [{"atoms": "Si3–O2", "group": "OH(C), which leaves", "length_ang": 2.084, "bond_order": 0.3, "charge": -0.57, "hydrogen_bonds_accepted": 0}, {"atoms": "Si3–O4", "group": "OH", "length_ang": 1.651, "bond_order": 0.72, "charge": -0.89, "hydrogen_bonds_accepted": 1, "angle_from_the_leaving_atom": 87}, {"atoms": "Si3–O5", "group": "OH", "length_ang": 1.647, "bond_order": 0.75, "charge": -0.91, "hydrogen_bonds_accepted": 0, "angle_from_the_leaving_atom": 86}, {"atoms": "Si3–O6", "group": "OH", "length_ang": 1.646, "bond_order": 0.74, "charge": -0.91, "hydrogen_bonds_accepted": 0, "angle_from_the_leaving_atom": 89}, {"atoms": "Si3–O7", "group": "OH", "length_ang": 1.754, "bond_order": 0.53, "charge": -0.77, "hydrogen_bonds_accepted": 1, "angle_from_the_leaving_atom": 177}], "other_changing_bonds": [{"atoms": "O7–H17", "length_ang": 1.211, "bond_order": 0.41}, {"atoms": "O10–H17", "length_ang": 1.201, "bond_order": 0.42}]}, {"point": "the products' complex", "molecules": "SiH₄O₄ + CH₄O + H₃O⁺ + 2 H₂O", "energy_without_thermal_terms_by_ωB97M-V_kJ_per_mol": -45.0, "centre": "Si3", "centre's_charge": 1.97, "centre's_neighbours": [{"atoms": "Si3–O2", "group": "OH(C), which leaves", "length_ang": 3.782, "bond_order": 0, "charge": -0.55, "hydrogen_bonds_accepted": 2}, {"atoms": "Si3–O4", "group": "OH", "length_ang": 1.617, "bond_order": 0.79, "charge": -0.93, "hydrogen_bonds_accepted": 0}, {"atoms": "Si3–O5", "group": "OH", "length_ang": 1.644, "bond_order": 0.71, "charge": -0.89, "hydrogen_bonds_accepted": 1}, {"atoms": "Si3–O6", "group": "OH", "length_ang": 1.632, "bond_order": 0.76, "charge": -0.91, "hydrogen_bonds_accepted": 0}, {"atoms": "Si3–O10", "group": "OH", "length_ang": 1.643, "bond_order": 0.72, "charge": -0.89, "hydrogen_bonds_accepted": 1}]}], "barrier": {"range_over_the_methods_kJ_per_mol": 10.8, "that_range_as_percent_of_ωB97M-V's_barrier": 16, "by_ωB97M-V_it_runs": "from the separate reactants to saddle 1", "its_parts_by_ωB97M-V_kJ_per_mol": {"energy_in_a_vacuum": -45.3, "the_continuum": 42.3, "zero_point_energy": 10.6, "thermal_enthalpy": -6.1, "minus_T_times_entropy": 65.6}, "the_same_rise_by_the_structures'_B3LYP-D4_kJ_per_mol": 75.1}, "rates": [{"celsius": 25, "barrier_by_ωB97M-V_kJ_per_mol": 67.1, "log10_of_the_rate_per_second_with_1_mol_per_L_of_etchant": {"ωB97M-V": 1.0, "PBE0-D3(BJ)": 1.0, "r²SCAN-D4": 2.2, "LC-ωPBE-D3(BJ)": 0.5, "CCSD(T)": 0.3, "ωB97M-V in C-PCM": 1.2}, "log10_of_the_dilute_rate_constant_from_the_separate_reactants_by_ωB97M-V_L_per_mol_s": 1.0}, {"celsius": 80, "barrier_by_ωB97M-V_kJ_per_mol": 78.7, "log10_of_the_rate_per_second_with_1_mol_per_L_of_etchant": {"ωB97M-V": 1.2, "PBE0-D3(BJ)": 1.2, "r²SCAN-D4": 2.2, "LC-ωPBE-D3(BJ)": 0.8, "CCSD(T)": 0.6, "ωB97M-V in C-PCM": 1.3}}, {"celsius": 160, "barrier_by_ωB97M-V_kJ_per_mol": 95.3, "log10_of_the_rate_per_second_with_1_mol_per_L_of_etchant": {"ωB97M-V": 1.5, "PBE0-D3(BJ)": 1.4, "r²SCAN-D4": 2.2, "LC-ωPBE-D3(BJ)": 1.1, "CCSD(T)": 0.9, "ωB97M-V in C-PCM": 1.5}}], "net_reaction": {"about": "That bond's reaction with the neutral reagent, between separate molecules in the continuum with no explicit water, each at 1 mol/L but for water, which is pure. Against eight measured equilibria, ωB97M-V's net reactions are 28 kJ/mol (109%) too favourable for the four in which HF replaces a borate's OH, and 6 (47%) off on average for the rest.", "smiles": "CO[Si](O)(O)O + O >> CO + O[Si](O)(O)O", "free_energy_at_25_C_kJ_per_mol": {"ωB97M-V": -9.3, "PBE0-D3(BJ)": -10.3, "r²SCAN-D4": -10.4, "LC-ωPBE-D3(BJ)": -9.3, "CCSD(T)": -8.4, "ωB97M-V in C-PCM": -9.3}, "energy_without_thermal_terms_by_ωB97M-V_kJ_per_mol": 1.3}, "other_saddles_or_held_points": {"about": "These are the structures' own B3LYP-D4 energies, with no thermal terms, above the reactants' complex. None is on the paths above.", "list": [{"between": ["the reactants' complex", "an adduct"], "is_a_saddle": true, "energy_kJ_per_mol": 68.5, "changing_bonds_ang": ["Si–O 1.98", "O–H 1.23", "O–H 1.18"]}]}, "starts_in_the_search": 9387, "series": ["Si(OH)₃ bound to a precursor's leftover group, in which what changes is the group that leaves", "Si(OH)₃–OCH₃ with each etchant"], "structures_ang": {"the separate cluster": ["C 0.261 1.029 1.605", "O 0.494 -0.170 0.859", "Si -0.060 -0.488 -0.638", "O -1.689 -0.574 -0.744", "O 0.528 -1.945 -1.089", "O 0.415 0.753 -1.590", "H 0.673 1.904 1.078", "H -0.818 1.183 1.771", "H 0.762 0.927 2.577", "H -2.152 -1.304 -0.304", "H 1.480 -2.113 -1.018", "H 0.107 0.798 -2.508"], "the reactants' complex": ["C -0.390 2.655 -0.511", "O 0.393 1.451 -0.578", "Si 0.173 0.250 -1.673", "O 0.263 0.794 -3.209", "O -1.367 -0.273 -1.444", "O 1.302 -0.881 -1.421", "O 1.410 0.905 1.879", "O 0.962 -2.810 0.484", "O -2.298 -0.487 1.137", "O -0.079 -1.130 2.220", "H -0.406 3.160 -1.488", "H 0.075 3.316 0.232", "H -1.420 2.424 -0.199", "H 1.120 1.047 -3.585", "H -1.765 -0.905 -2.062", "H 1.190 -1.576 -0.728", "H 1.154 1.143 0.953", "H 2.353 0.679 1.842", "H -2.063 -0.369 0.187", "H 1.785 -3.238 0.775", "H 0.381 -3.534 0.196", "H -0.993 -0.852 1.819", "H -2.630 0.375 1.434", "H 0.300 -1.835 1.608", "H 0.550 -0.312 2.132"], "saddle 1": ["C -0.371 -2.207 -1.558", "O 0.467 -1.544 -0.592", "Si -0.180 -0.615 0.749", "O -0.623 0.677 -0.182", "O -1.323 -1.732 1.134", "O 1.255 -0.537 1.561", "O -0.859 0.436 2.414", "O 2.401 -0.661 -1.738", "O -2.091 2.527 1.287", "O 1.305 1.673 -1.913", "H -0.849 -3.080 -1.095", "H -1.139 -1.519 -1.940", "H 0.270 -2.535 -2.387", "H -1.153 1.404 0.210", "H -1.881 -1.526 1.897", "H 1.965 -1.108 1.231", "H 1.498 -1.118 -1.149", "H -0.140 0.689 3.017", "H -1.370 1.263 2.215", "H 3.193 -0.672 -1.173", "H 2.127 0.314 -1.859", "H -3.058 2.580 1.224", "H -1.786 3.437 1.434", "H 1.770 2.414 -1.494", "H 0.573 1.438 -1.293"], "intermediate 1": ["C -0.274 -0.227 2.938", "O -0.782 0.338 1.710", "Si 0.124 0.301 0.003", "O -1.299 0.621 -0.753", "O 1.128 1.507 0.517", "O 0.537 -1.265 0.340", "O 0.964 0.353 -1.607", "O -3.338 0.293 1.178", "O 0.024 -0.973 -3.631", "O 3.556 0.251 -1.722", "H -0.797 0.249 3.777", "H -0.435 -1.314 2.948", "H 0.798 -0.005 2.994", "H -2.138 0.553 -0.258", "H 0.982 1.856 1.407", "H 1.096 -1.711 -0.313", "H 1.976 0.315 -1.640", "H 0.581 -0.170 -2.386", "H -1.781 0.280 1.668", "H -3.847 -0.528 1.279", "H -3.904 1.002 1.525", "H -0.721 -0.513 -4.050", "H -0.334 -1.838 -3.372", "H 3.922 -0.448 -1.156", "H 3.963 1.071 -1.396"], "saddle 2": ["C -0.051 0.628 3.096", "O -0.344 -0.097 1.889", "Si 0.893 -0.284 0.223", "O -0.438 -0.843 -0.578", "O 1.777 -1.318 1.151", "O 1.134 1.344 0.270", "O 1.997 -0.447 -1.130", "O -2.765 -0.542 0.902", "O -0.938 0.142 -3.129", "O 1.600 0.676 -3.226", "H -0.269 1.699 2.968", "H -0.655 0.219 3.918", "H 1.014 0.491 3.320", "H -1.318 -0.840 -0.143", "H 1.385 -1.597 1.990", "H 0.524 1.883 0.792", "H 1.836 0.141 -2.177", "H 2.342 -1.337 -1.305", "H -1.319 -0.138 1.711", "H -3.302 -1.271 1.254", "H -3.393 0.157 0.658", "H 0.599 0.549 -3.330", "H -0.851 -0.282 -2.242", "H 1.763 1.632 -3.151", "H -1.221 -0.566 -3.729"], "the products' complex": ["C -0.850 -0.155 2.782", "O 0.033 -0.937 1.955", "Si 1.224 1.502 -0.679", "O 1.752 0.642 0.585", "O 1.284 0.528 -2.001", "O 2.130 2.847 -0.860", "O -1.120 -1.881 -0.185", "O -2.386 0.194 -0.957", "O 0.740 -2.158 -1.905", "O -0.337 1.995 -0.545", "H -1.622 -0.796 3.231", "H -1.321 0.589 2.127", "H -0.278 0.357 3.570", "H 1.147 0.028 1.074", "H 1.075 0.898 -2.873", "H 3.097 2.780 -0.871", "H -1.663 -1.071 -0.528", "H -0.362 -2.045 -0.869", "H -0.571 2.664 0.118", "H -1.713 0.908 -0.868", "H -2.626 0.175 -1.897", "H 0.489 -1.605 2.492", "H 1.047 -1.224 -1.993", "H 1.505 -2.657 -1.577", "H -0.676 -1.577 0.673"]}, "run_times": ["search by a learned potential (OrbMol-v2) plus a model of solvation (25 atoms): 713 s on 32 vCPUs (AMD EPYC).", "convergence of saddles, with the descents to their ends, by B3LYP-D4 in C-PCM water, in PySCF, 5 runs (25 atoms): 338 to 1,085 s each on 8 vCPUs (AMD EPYC, Intel Xeon).", "relaxation of the lowest candidates by B3LYP-D4 in C-PCM water, in PySCF, 3 runs (25 atoms): 235 to 320 s each on 8 vCPUs (AMD EPYC, Intel Xeon).", "vibrations by B3LYP-D4 in C-PCM water, in PySCF, 5 runs (25 atoms): 438 to 733 s each on 16 vCPUs (AMD EPYC, Intel Xeon).", "search by a learned potential (OrbMol-v2) plus a model of solvation, 2 runs (12 to 13 atoms): 44 to 310 s each on 16 vCPUs (AMD EPYC).", "relaxation of the lowest candidates by B3LYP-D4 in C-PCM water, in PySCF, 5 runs (3 to 13 atoms): 15 to 115 s each on 4 vCPUs (AMD EPYC, Intel Xeon).", "vibrations by B3LYP-D4 in C-PCM water, in PySCF, 5 runs (3 to 13 atoms): 7 to 253 s each on 4 vCPUs (AMD EPYC, Intel Xeon).", "search by a learned potential (OrbMol-v2) plus a model of solvation, 3 runs (3 to 9 atoms): 10 to 208 s each on 4 vCPUs (AMD EPYC).", "def2-TZVPD single points in PySCF, in four functionals in SMD water, and in ωB97M-V also in C-PCM and a vacuum, 10 runs (3 to 25 atoms): 18 to 641 s each on 4 vCPUs (AMD EPYC, Intel Xeon)."]}